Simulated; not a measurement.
{"material": "Cmcm ZrTe₅(010) on R-3m LiPb(10-11)", "family": "joints between two conductors", "design": {"substrate": "LiPb", "film": "ZrTe5", "fit": 1}, "method": "One abrupt interface between two stoichiometric slabs in vacuum, at 0 K, with the film strained to the substrate. Indices are on the axes of each space group's standard setting. Each crystal was relaxed beforehand in r²SCAN+rVV10 in VASP. The learned potential PET-MAD ranked its faces and endings, and with D3 chose the arrangement, and but for magnetic metals and some other magnets set the film's thinning and inner displacements and each slab's far face, which DFT holds as they are. r²SCAN+rVV10 in our DFT code (PAW, 480 eV, dipole correction) relaxed up to 6 Å on each side of the interface, and the same atoms of each slab alone, for up to three pairs of endings. The values are those of the pair with the highest work of separation less the cost of its two cuts, which is the potential's less what the bare slabs gain in DFT.", "check_against_measurements": {"summary": "The works were compared with published values for 30 pairs. The 6 pairs of solid elements, whose values rest on estimated surface energies, were 0.27 J/m² off (root mean square), but the 24 of a metal on a carbide, nitride or boride, mostly measured as liquid drops and then raised by 28% (the median by which the solid metals' calculated surface energies exceed their liquids' measured surface tensions), were 1.3 J/m² too high on average, and their differences hardly beat predicting none (1.15 against 1.26 J/m²). The work functions of 41 faces, nearly all of elements, were 0.31 eV off, and 0.11 eV too low on average. Works between other compounds, and the distance, are unchecked. About a fifth of the library was added after this comparison: most of its magnets, ordered alloys and semimetals, every crystal of over 24 atoms, and those with Pr, Nd or a noble gas.", "properties": {"work of separation": {"bar": "missed, with an error in a change of 1.18 J/m², against a bar of 0.45 and 1.44 for predicting no change", "least_change_taken_as_resolved": "1.45 J/m²"}, "contact potential": {"bar": "missed, with an error in a change of 0.41 eV, against a bar of 0.30 and 0.82 for predicting no change", "least_change_taken_as_resolved": "0.45 eV"}}}, "warnings": ["Nothing tests how far the two crystals would react in time, or whether this interface could be grown. Other faces, endings or oxygen contents can give very different values."], "caution": "Some of these results are doubtful; see the notes after them.", "substrate": {"formula": "LiPb", "space_group": "R-3m", "lattice_lengths_A": [4.973, 4.973, 6.115], "face": "(10-11)", "cells_in_the_ending": 1, "outer_planes_before_relaxing": "Li, Pb at 1.8 Å", "on_the_relaxed_bare_face": "each element's outermost atom lies at a depth of 0.0 Å for Li and 1.5 Å for Pb", "bare_work_function_eV": 2.83}, "film": {"formula": "ZrTe5", "space_group": "Cmcm", "lattice_lengths_A": [4.016, 14.85, 13.684], "face": "(010)", "cells_in_the_ending": 1, "outer_planes_before_relaxing": "Te₂, ZrTe at 1.6 Å, Te₂ at 2.1 Å", "on_the_relaxed_bare_face": "each element's outermost atom lies at a depth of 0.0 Å for Te and 1.7 Å for Zr", "note": "The lattice lengths are the unstrained crystal's, and the bare levels the strained film's.", "bare_work_function_eV": 4.58}, "fit": "2 cells of ZrTe₅(010) on 9 of LiPb(10-11), with [100] along [11-2-3], in 111.6 Å² and 120 atoms; the film is strained by +4.7% and −3.0% in the plane and −0.1% along its normal", "values": {"work_of_separation_J_per_m2": 0.86, "shortest_distance_across_A": 2.57, "contact_potential_eV": 1.74}, "standard_errors": {}, "definitions": {"work_of_separation_J_per_m2": "The energy to part the interface into two relaxed slabs, with the film still strained.", "shortest_distance_across_A": "The shortest distance between an atom of the substrate and one of the film.", "contact_potential_eV": "The film's work function less the substrate's, on the bare faces that join."}, "search": ["the learned potential PET-MAD, with D3's dispersion, relaxed 32 placings of 2 pairs of endings, and has a work of separation of 1.08 J/m² for this one", "LiPb ends, before relaxing and in one cell of its face, in Li, Pb at 1.8 Å", "ZrTe₅ ends, before relaxing and in one cell of its face, in Te₂, ZrTe at 1.6 Å, Te₂ at 2.1 Å"], "other_endings": ["in the same DFT with LiPb ending in Pb, Li at 1.8 Å, which ranks 0.56 J/m² behind: contact potential +0.50 eV and work of separation 0.31 J/m², with a bare work function of 4.07 eV for LiPb and Te–Pb nearest across (its joined cell's furthest atom, of Pb, moved 0.32 Å)"], "bonding": "shortest distance across 2.57 Å (Te–Li, the film's atom first); contacts within 1.17 times their covalent radii and 0.7 Å of both atoms' shortest: Te–Li 17.9 per nm² at 2.57–3.05 Å, Zr–Li 1.8 per nm² at 3.17–3.31 Å", "structure": {"cell_A": [[3.54, 7.042, 0.0], [-14.075, 3.521, 0.0], [0.0, 0.0, 40.32]], "symbols": "Pb Li Pb Li Pb Li Pb Li Pb Li Pb Li Pb Li Pb Li Pb Li Pb Li Pb Li Pb Li Pb Li Pb Li Pb Li Pb Li Pb Li Pb Li Pb Li Pb Li Pb Li Pb Li Pb Li Pb Li Pb Li Pb Li Pb Li Pb Li Pb Li Pb Li Pb Li Pb Li Pb Li Pb Li Pb Li Pb Li Te Te Te Zr Te Te Te Te Zr Te Te Te Te Te Te Zr Te Te Te Te Zr Te Te Te Te Te Te Zr Te Te Te Te Zr Te Te Te Te Te Te Zr Te Te Te Te Zr Te Te Te", "substrate_atoms": 72, "positions_from_the_learned_potential_A": [[-8.77, 5.3, 7.01], [-10.53, 3.54, 8.75], [-8.77, 5.3, 10.36], [-10.53, 3.54, 12.1], [-8.77, 5.3, 13.86], [-10.64, 3.65, 15.6], [-8.66, 5.45, 17.11], [-10.35, 3.96, 18.79], [-8.76, 8.82, 7.01], [-10.52, 7.06, 8.75], [-8.76, 8.82, 10.36], [-10.53, 7.06, 12.1], [-8.76, 8.82, 13.86], [-10.63, 7.08, 15.6], [-8.8, 8.84, 17.33], [-11.26, 6.98, 20.04], [-5.25, 5.3, 7.01], [-7.01, 3.54, 8.75], [-5.25, 5.3, 10.36], [-7.01, 3.54, 12.1], [-5.25, 5.3, 13.86], [-7.0, 3.5, 15.48], [-5.28, 5.13, 17.16], [-7.4, 3.42, 19.01], [-5.24, 8.82, 7.01], [-7.0, 7.06, 8.75], [-5.24, 8.82, 10.36], [-7.0, 7.06, 12.1], [-5.24, 8.82, 13.86], [-7.0, 7.1, 15.47], [-5.34, 8.87, 17.06], [-6.65, 6.98, 19.09], [-1.73, 5.3, 7.01], [-3.49, 3.54, 8.75], [-1.73, 5.3, 10.36], [-3.49, 3.54, 12.1], [-1.73, 5.3, 13.86], [-3.43, 3.51, 15.51], [-1.62, 5.23, 17.31], [-2.88, 4.95, 20.97], [-5.26, 1.78, 7.01], [-3.48, 7.06, 8.75], [-5.26, 1.78, 10.36], [-3.48, 7.06, 12.1], [-5.26, 1.77, 13.86], [-3.44, 7.02, 15.53], [-5.13, 1.81, 17.23], [-3.5, 7.05, 18.39], [-12.3, 5.3, 7.01], [-14.06, 3.54, 8.75], [-12.29, 5.3, 10.36], [-14.06, 3.54, 12.1], [-12.3, 5.3, 13.86], [3.49, 7.06, 15.62], [-12.46, 5.35, 17.41], [-13.33, 3.35, 20.18], [1.79, 5.3, 7.01], [0.03, 3.54, 8.75], [1.79, 5.3, 10.36], [0.03, 3.54, 12.1], [1.79, 5.3, 13.86], [0.03, 3.52, 15.6], [1.76, 5.32, 17.54], [-0.17, 3.49, 19.17], [-1.74, 1.78, 7.01], [0.04, 7.06, 8.75], [-1.74, 1.78, 10.36], [0.04, 7.06, 12.1], [-1.74, 1.77, 13.86], [0.12, 7.02, 15.58], [-1.81, 1.73, 17.44], [-4.99, 1.8, 21.16], [-2.28, 2.27, 33.31], [0.16, 0.99, 33.31], [-6.33, 6.91, 32.0], [-0.18, 3.39, 31.58], [-11.27, 2.99, 31.26], [-3.16, 7.31, 31.25], [-10.21, 9.09, 30.07], [-4.21, 1.21, 30.06], [-5.45, 8.67, 29.78], [-1.07, 1.63, 29.37], [-5.11, 6.26, 28.05], [-7.55, 7.56, 28.05], [-1.4, 4.04, 25.95], [1.04, 2.75, 25.96], [-5.46, 8.69, 24.42], [-1.07, 1.62, 24.27], [-10.35, 4.7, 23.86], [-5.93, 2.45, 23.97], [-12.9, 3.92, 22.86], [-3.28, 2.98, 22.91], [-6.41, 6.94, 22.18], [-0.15, 3.34, 21.94], [-4.02, 8.08, 20.67], [-7.21, 9.27, 20.65], [-0.51, 5.79, 33.31], [1.93, 4.51, 33.31], [-8.1, 3.38, 32.0], [1.59, 6.91, 31.58], [-9.5, 6.51, 31.26], [-4.93, 3.79, 31.25], [-11.98, 5.57, 30.07], [-2.44, 4.73, 30.06], [-7.22, 5.15, 29.78], [0.7, 5.15, 29.37], [-6.88, 2.74, 28.05], [-9.32, 4.03, 28.05], [0.37, 7.56, 25.95], [2.81, 6.27, 25.96], [-7.22, 5.17, 24.42], [0.71, 5.16, 24.25], [-8.57, 8.14, 23.94], [-4.11, 5.95, 23.93], [-11.11, 7.47, 22.8], [-1.5, 6.51, 22.81], [-8.19, 3.46, 22.17], [1.66, 6.84, 21.94], [-5.58, 4.59, 20.57], [-8.85, 5.76, 20.48]], "relaxed_positions_A": [[-8.77, 5.3, 7.01], [-10.53, 3.54, 8.75], [-8.77, 5.3, 10.36], [-10.53, 3.54, 12.1], [-8.77, 5.3, 13.86], [-10.66, 3.65, 15.59], [-8.7, 5.44, 17.06], [-10.35, 3.98, 18.84], [-8.76, 8.82, 7.01], [-10.52, 7.06, 8.75], [-8.76, 8.82, 10.36], [-10.53, 7.06, 12.1], [-8.76, 8.82, 13.86], [-10.65, 7.08, 15.57], [-8.85, 8.84, 17.24], [-11.28, 6.93, 20.09], [-5.25, 5.3, 7.01], [-7.01, 3.54, 8.75], [-5.25, 5.3, 10.36], [-7.01, 3.54, 12.1], [-5.25, 5.3, 13.86], [-7.02, 3.5, 15.47], [-5.27, 5.14, 17.11], [-7.34, 3.35, 18.97], [-5.24, 8.82, 7.01], [-7.0, 7.06, 8.75], [-5.24, 8.82, 10.36], [-7.0, 7.06, 12.1], [-5.24, 8.82, 13.86], [-7.01, 7.09, 15.45], [-5.36, 8.85, 17.02], [-6.71, 6.95, 19.07], [-1.73, 5.3, 7.01], [-3.49, 3.54, 8.75], [-1.73, 5.3, 10.36], [-3.49, 3.54, 12.1], [-1.73, 5.3, 13.86], [-3.42, 3.51, 15.47], [-1.63, 5.21, 17.23], [-2.91, 5.0, 21.12], [-5.26, 1.78, 7.01], [-3.48, 7.06, 8.75], [-5.26, 1.78, 10.36], [-3.48, 7.06, 12.1], [-5.26, 1.77, 13.86], [-3.45, 7.03, 15.5], [-5.13, 1.81, 17.14], [-3.49, 7.05, 18.38], [-12.3, 5.3, 7.01], [-14.06, 3.54, 8.75], [-12.29, 5.3, 10.36], [-14.06, 3.54, 12.1], [-12.3, 5.3, 13.86], [3.46, 7.06, 15.59], [-12.46, 5.36, 17.4], [-13.31, 3.25, 20.24], [1.79, 5.3, 7.01], [0.03, 3.54, 8.75], [1.79, 5.3, 10.36], [0.03, 3.54, 12.1], [1.79, 5.3, 13.86], [0.06, 3.51, 15.56], [1.8, 5.26, 17.55], [-0.2, 3.53, 19.23], [-1.74, 1.78, 7.01], [0.04, 7.06, 8.75], [-1.74, 1.78, 10.36], [0.04, 7.06, 12.1], [-1.74, 1.77, 13.86], [0.15, 7.01, 15.58], [-1.8, 1.78, 17.42], [-4.83, 1.69, 21.1], [-2.24, 2.31, 33.37], [0.2, 1.03, 33.37], [-6.29, 6.95, 32.06], [-0.14, 3.44, 31.64], [-11.23, 3.03, 31.32], [-3.12, 7.35, 31.32], [-10.17, 9.14, 30.13], [-4.17, 1.25, 30.12], [-5.41, 8.71, 29.84], [-1.03, 1.68, 29.43], [-5.07, 6.31, 28.11], [-7.51, 7.6, 28.11], [-1.36, 4.08, 26.01], [1.08, 2.79, 26.02], [-5.47, 8.75, 24.45], [-1.03, 1.67, 24.33], [-10.37, 4.61, 23.9], [-5.93, 2.45, 24.05], [-12.89, 3.94, 22.88], [-3.31, 2.95, 23.01], [-6.36, 6.94, 22.22], [-0.18, 3.43, 22.03], [-3.92, 8.06, 20.7], [-7.18, 9.24, 20.68], [-0.47, 5.83, 33.37], [1.97, 4.56, 33.37], [-8.06, 3.43, 32.06], [1.63, 6.96, 31.64], [-9.46, 6.55, 31.32], [-4.89, 3.83, 31.32], [-11.94, 5.61, 30.13], [-2.4, 4.78, 30.12], [-7.18, 5.19, 29.84], [0.74, 5.2, 29.43], [-6.84, 2.78, 28.11], [-9.28, 4.08, 28.11], [0.41, 7.6, 26.01], [2.85, 6.31, 26.02], [-7.26, 5.21, 24.45], [0.75, 5.21, 24.31], [-8.57, 8.06, 23.99], [-4.08, 5.93, 24.04], [-11.09, 7.51, 22.82], [-1.51, 6.51, 22.96], [-8.16, 3.44, 22.18], [1.58, 6.98, 22.04], [-5.59, 4.57, 20.62], [-8.86, 5.74, 20.51]], "largest_force_eV_per_A": 0.042}, "notes_on_the_results": {"warnings": ["ZrTe₅ has few states at its Fermi level, which its faces, strain or doping can therefore move, and it's calculated without spin–orbit coupling.", "The joined cell has rearranged, moving an atom of Li in LiPb by 2.9 Å, and another search could end elsewhere.", "The crystals have begun to react or mix, and the values include that. These atoms have lost at least half of their shortest bonds to their own crystal, and are bonded to the other: 4 Li of LiPb (from Pb to Te)."]}, "run_times": ["structure search with the learned potential PET-MAD and D3 (120 atoms): 168 s on 16 vCPUs (Intel Xeon).", "r²SCAN+rVV10 relaxation of a slab in our DFT code, 5 runs (48 to 120 atoms): 31 to 723 s each on 16 vCPUs (Intel Xeon).", "r²SCAN+rVV10 single point of a slab in our DFT code, 2 runs (120 atoms): 265 to 324 s each on 60 vCPUs (AMD EPYC).", "r²SCAN+rVV10 single point of a slab in our DFT code, 3 runs (48 to 72 atoms): 84 to 187 s each on 16 vCPUs (Intel Xeon)."]}